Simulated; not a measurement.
{"formula": "MgHfB4", "space_group": "Immm", "property": "electric field gradients and quadrupole couplings", "method": {"name": "r²SCAN", "program": "dft", "known_error": "In our tests on 74 crystals, 83 quadrupole couplings of various elements lay typically 10% from the measured ones, and within 25% four times in five, though small ones can be far off."}, "notes": ["The gradients are for atoms at rest. Vzz is the tensor's principal value of largest size. A coupling is the size of eQVzz/h, for the isotope's tabulated quadrupole moment Q (Stone, IAEA, INDC(NDS)-0833, 2021).", "Spin–orbit coupling is left out, which can move the gradients at and beside Hf. In our tests it moved some heavy elements' by next to nothing, and Bi's in Bi₂Se₃ by over half."], "caution": "Some of these results are doubtful; see the notes after them.", "values": {"sites": {"Mg": {"Vzz_1e21_V_per_m2": 0.73, "asymmetry": 0.79, "isotope": "25Mg", "quadrupole_coupling_size_MHz": 3.5, "highest_NQR_line_MHz": 0.958}, "Hf": {"Vzz_1e21_V_per_m2": -10.0, "asymmetry": 0.92, "isotope": "177Hf", "quadrupole_coupling_size_MHz": 818, "highest_NQR_line_MHz": 159}, "B": {"Vzz_1e21_V_per_m2": 0.87, "asymmetry": 0.01, "Vzz_axis": "at 86° to its shortest bond (to B)", "isotope": "11B", "quadrupole_coupling_size_MHz": 0.855, "highest_NQR_line_MHz": 0.427}}}, "structure": {"cell": {"a": 3.113, "b": 5.368, "c": 7.021}, "sites": [["Mg", "2a", 0, 0, 0], ["Hf", "2c", 0.5, 0.5, 0], ["B", "8l", 0, 0.3322, 0.2469]], "relaxed_in": "r²SCAN", "starting_structure": "a calculated one from the Open Quantum Materials Database"}, "ground_state": {"method": "r²SCAN", "program": "dft", "energy_above_hull_meV_per_atom": 55, "magnetic_order": "none"}, "notes_on_the_results": {"notes": ["Among the atoms of B, Vzz lies along 2 different directions.", "By Löwdin's projections, B's p orbital along the axis of Vzz holds 0.95 electrons, and the two across it 0.91 each on average. These counts move charge from anions to cations, so they compare only between sites with like neighbours, and to about 0.03 electron. In our tests an imbalance of under 0.2 electron followed the gradient poorly.", "At Mg and Hf, a coarser mesh of k-points may change the gradient by up to a quarter, or by 0.04 × 10²¹ V/m² where it is small.", "Where the asymmetry is near 1, Vzz's sign and axis say little."]}, "run_times": {"this_property": ["r²SCAN single point with electric field gradients (6 atoms, 6,912 k-points): 9 s on 16 vCPUs (AMD EPYC).", "r²SCAN single point with electric field gradients (6 atoms, 3,200 k-points): 25 s on 4 vCPUs (Intel Xeon).", "r²SCAN single point (6 atoms, 1,536 k-points): 17 s on 4 vCPUs (Intel Xeon).", "Together these used 5.2 vCPU-minutes."]}}